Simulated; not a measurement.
{"formula": "ZnSe", "space_group": "F-43m", "property": "surface energy and band edges", "of": {"face": "(3 3 1)", "terminations": ["Se, with Zn at 0.33 Å beneath it as cut", "Zn, with Se at 0.33 Å beneath it as cut"]}, "method": {"name": "r²SCAN on a slab", "program": "dft"}, "notes": ["The cut breaks 8.6 Zn–Se (2.45 Å) bonds per nm², for the two new faces together.", "The slab's two sides differ, so its energy and stress are their means, and any pair of numbers is in the order of the terminations.", "The slab is bare and stoichiometric. A learned potential (PET-OMat) chose its cut.", "The remaining notes are on the crystal's structure and ground state.", "The gap in r²SCAN is typically 20 to 30% too narrow, by our tests."], "caution": "Some of these results are doubtful; see the notes after them.", "structure": {"cell": {"a": 5.666}, "sites": [["Zn", "4a", 0, 0, 0], ["Se", "4c", 0.25, 0.25, 0.25]], "relaxed_in": "r²SCAN", "starting_structure": "a measured one from the Crystallography Open Database", "slab": {"atoms": 32, "thickness_A": 20.8, "surface_cell": {"a": 4.01, "b": 8.96, "gamma": 77.1}}}, "values": {"mean_surface_energy_J_per_m2": null, "ionisation_energy_eV": null, "electron_affinity_eV": null}, "measured": ["The measured ionisation energy is 6.82 eV, on the (110) face (quoted by Chen and Pasquarello, Physical Review B, 2014).", "A measured value depends on the face, and on how clean and flat the surface was."], "ground_state": {"method": "r²SCAN", "program": "dft", "energy_above_hull_meV_per_atom": 0, "magnetic_order": "none"}, "notes_on_the_results": {"notes": ["As cut, the slab seems to have an electric field inside, from a polar cut or from charge that passes between its sides, and it wasn't relaxed. Another termination of this face needn't have one. Such a field tilts a slab's levels, and makes its energy depend on its thickness. So its figures are unreliable, and none is given as a value."], "on_the_method": {"known_error": "None applies, since it gives no value."}}, "run_times": {"this_property": ["The learned potential PET-OMat, first guess at the structure, which DFT may not use (2 atoms): 12 s on 4 vCPUs (AMD EPYC).", "The learned potential PET-OMat, screening and relaxations of candidate slabs, 4 runs (at most 128 atoms): from 25 s (1 face) to 80 s (7 faces) on 16 vCPUs (AMD EPYC), summing to 3.4 min.", "r²SCAN relaxation in a fixed cell (16 atoms, 12 k-points, cell with vacuum, 3 steps): 1.9 min on 4 vCPUs (Intel Xeon Platinum 8488C).", "r²SCAN relaxation in a fixed cell, 2 runs (cell with vacuum, 3 steps): 44 s (22 atoms, 12 k-points) and 56 s (28 atoms, 9 k-points) on 16 vCPUs (AMD EPYC).", "r²SCAN relaxation in a fixed cell (20 atoms, 9 k-points, cell with vacuum, 3 steps): 4 s on one H100 GPU.", "r²SCAN single point, 10 runs: from 5 s (4 atoms, 144 k-points) to 2.2 min (28 atoms, 16 k-points, cell with vacuum) on 4 vCPUs, summing to 6.5 min.", "r²SCAN single point, 6 runs: from 12 s (2 atoms, 4,900 k-points) to 25 min (72 atoms, 42 k-points, cell with vacuum) on 16 vCPUs (AMD EPYC), summing to 38 min.", "r²SCAN single point with band energies, 2 runs (cell with vacuum): 39 s (22 atoms, 20 k-points, bands at 33 k-points) and 2.4 min (28 atoms, 16 k-points, bands at 28 k-points) on 16 vCPUs (AMD EPYC).", "r²SCAN single point with band energies, 2 runs (2 atoms, bands at 1 k-point): 1 s (6×6×6 k-mesh) and 1 s (5×5×5 k-mesh) on 4 vCPUs (AMD EPYC).", "HSE06 single point, 3 runs: from 3 s (2 atoms, 6×6×6 k-mesh) to 3.8 min (20 atoms, 9 k-points, cell with vacuum) on 16 vCPUs, summing to 5.0 min.", "Together these used 14 vCPU-hours and 4 s of an H100.", "These runs were for 4 cuts of its faces together."]}}